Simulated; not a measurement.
{"formula": "TbMnO3", "space_group": "Pnma", "property": "Bader charges", "method": {"name": "r²SCAN+U (U = 1.7 eV on Mn), with Bader's analysis of the density", "program": "our DFT code", "known_error": "In our tests on ten compounds of lanthanides with 4f in the core, our DFT code's charge on the lanthanide was 0.03 to 0.08 e higher than VASP's, and no other element's differed by more."}, "notes": ["A Bader charge is not an oxidation state: in a salt it's usually smaller, and in an alloy it also counts how the atoms share the space.", "Our own script averages the atoms' charges, and gives any maximum of the density on a bond between two like atoms of a non-metal or metalloid to those atoms.", "The remaining notes are on the crystal's structure and ground state.", "Tb is calculated as trivalent, with its 4f electrons held in the core, so their moment and levels are left out. Its PAW file is pslibrary's, regenerated with an added f projector that was set by agreement with VASP.", "Tb's filled 4f level can really lie above the anions' bands, and narrow the gap greatly.", "In our tests on oxides, the gap in r²SCAN with a U missed measured ones by 0.5 eV on average, and was about as often too wide as too narrow.", "r²SCAN+U can choose the wrong magnetic order, or give one to a crystal that really has none."], "structure": {"cell": {"a": 5.844, "b": 7.405, "c": 5.286}, "sites": [["Tb", "4c", 0.0831, 0.25, 0.4817], ["Mn", "4a", 0, 0, 0], ["O", "4c", 0.4632, 0.25, 0.6119], ["O", "8d", 0.1743, 0.5534, 0.7029]], "relaxed_in": "r²SCAN+U (U = 1.7 eV on Mn)", "starting_structure": "a measured one from the Crystallography Open Database"}, "values": {"mean_charges_e": {"Tb": 2.2, "Mn": 1.8, "O": -1.33}, "mean_basin_volumes_Å3": {"Tb": 13.3, "Mn": 7.7, "O": 12.1}}, "ground_state": {"method": "r²SCAN+U", "program": "our DFT code", "energy_above_hull_meV_per_atom": 0, "magnetic_order_without_4f_moments": "ferromagnetic"}, "notes_on_the_results": {"notes": ["The remaining notes are on the crystal's structure and ground state.", "The gap depends on the magnetic order: on the k-points of the final runs in r²SCAN+U, an order with opposed spins at +4.1 meV per Mn has a gap about 0.9 eV wider than the given order's."]}, "run_times": {"this_property": ["Our DFT code, r²SCAN+U single point with Bader charges (20 atoms, 192 k-points, spin-polarised): 32 s on 16 vCPUs (AMD EPYC)."]}}